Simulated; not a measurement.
{"material": "amorphous SiO₂/largely crystalline HfO₂ with an oxide layer of 75% Lu and 25% La", "family": "dipole layers between amorphous silica and largely crystalline hafnia", "design": {"dopant": "La", "codopant": "Lu", "share": 75}, "added_cations_1e14_per_cm2": {"La": 1.81, "Lu": 5.44}, "method": "Learned potentials made this structure. NEP89 quenched the two films, and PET-MAD relaxed them, and then, with every mass set to 25 u, melted the middle of the stack at 5000 K, held it at 3200 K for 4.5 ps, cooled it to 1400 K in 9 ps and then to 100 K, and relaxed it. r²SCAN at 500 eV (PAW, Γ point, dipole correction) then relaxed it for up to 12 steps, towards 0.12 eV/Å. Atoms tagged 0 stayed where the potentials put them, and those tagged 2 moved as one body. The undoped stacks' and crystalline oxides' values were calculated beforehand in the DFT code, with the same PAW files. A threshold shift is the vacuum step of a blank, which is the same stack with a layer of HfO₂, less this stack's.", "check_against_measurements": "This method missed its check: for six elements, differences between mean shifts were 0.32 V off, where 0.25 was allowed and predicting no change gives 0.44. That supports a large change's direction, and not its size. The other quantities are unchecked. No measured shift was compared for Lu.", "limits": "There is no silicon channel, gate metal or fixed charge, and the layer was put at the interface by hand. The potentials have no explicit long-range electrostatics. PET-MAD's energies favour large dipoles more than r²SCAN's do, so it probably exaggerates differences between layers. The slab's free faces can set its gap. The melt's height is fixed by an assumed volume for each oxide, which the added thickness mostly repeats.", "note": "This is one small glass. Its step scatters from glass to glass by 0.6 to 1.2 V, depending on the layer, so only the mean of many is a prediction. A state's shares are as the DFT code divides it among the atoms, and another division would give other shares.", "zero_of_the_shifts": "The blank only adds HfO₂ to HfO₂, which should shift nothing, yet its vacuum step lies 0.26 ± 0.05 V from that of the stack with no layer, for an unknown cause. So the zero of these shifts is unsure by about that much, and those from the blank were mostly more negative than the measured ones.", "threshold_shift_of_all_cells_V": {"mean": -0.294, "standard_error": 0.073, "cells": 128, "mean_from_the_stack_with_no_layer": -0.029}, "r2SCAN": {"vacuum_step_hafnia_less_silica_eV": -1.089, "slab_gap_eV": 4.195, "highest_filled_state_shares": {"Si": 0.0, "O": 0.96, "Hf": 0.04, "Lu": 0.0, "La": 0.0}, "lowest_empty_state_shares": {"Si": 0.02, "O": 0.55, "Hf": 0.11, "Lu": 0.29, "La": 0.04}, "threshold_shift_V": -0.419, "largest_force_left_eV_per_angstrom": 0.071, "dopants": {"La": {"effective_coordination_number": 5.41, "oxygen_bond_angstrom": 2.413, "share_of_its_oxygens_on_Si": 0.55, "share_of_its_oxygens_on_Hf": 0.55}, "Lu": {"effective_coordination_number": 4.98, "oxygen_bond_angstrom": 2.211, "share_of_its_oxygens_on_Si": 0.37, "share_of_its_oxygens_on_Hf": 0.7}}, "Si_O_Si_bridges": 40, "oxygens_on_one_Si": 16, "O_O_bonds": 0}, "structure_from_the_learned_potentials": {"cell_angstrom": [10.5, 10.5, 29.0], "elements": "Si O O O O O O Si O Si O O Si O Si Si O O O O O O O Si O Si Si Si O Si O O Si O Si O O O Si Si O O O O O O Si Si O O O O O O Si Si O O O O O Si Si O O O O Si O Si O Si O Hf Hf O Hf Hf Hf O O Hf Hf O O Hf Hf O Hf O O O O O O O Hf O Hf Hf O O O Hf O O O O O O Hf O O Hf O O O Hf O O O Hf O O O Hf O Hf O O O O O O O Hf Hf O Hf Hf O O O O Lu O O Lu O O O O O Lu O O La O Lu La Lu O O Lu", "tags": "00010101010100010110011010101001110000010110100111100011001011001011111012222121222122121121212221111221221122111111122222211221112121211221211111111111111111111111", "positions_angstrom": [[4.192, 7.309, 6.189], [10.113, 2.678, 6.865], [5.676, 0.878, 5.067], [4.655, 0.495, 10.988], [7.445, 2.252, 6.573], [3.784, 7.415, 12.655], [2.158, 2.069, 6.344], [5.914, 9.896, 10.932], [2.629, 6.923, 5.962], [0.525, 0.352, 11.426], [1.363, 6.406, 8.29], [2.36, 7.338, 10.484], [7.486, 5.762, 8.524], [6.693, 7.176, 8.411], [5.198, 10.013, 5.886], [7.609, 1.77, 10.033], [8.448, 8.192, 6.323], [7.8, 5.153, 9.963], [8.564, 8.499, 11.178], [10.499, 6.681, 5.922], [5.989, 3.708, 5.2], [3.502, 2.832, 10.344], [10.402, 7.987, 9.449], [3.377, 1.341, 7.14], [8.899, 5.998, 15.557], [1.363, 6.176, 6.662], [9.306, 7.033, 14.357], [5.959, 2.256, 5.95], [5.99, 9.401, 12.465], [1.162, 3.162, 7.026], [6.44, 9.789, 6.908], [6.093, 2.403, 9.897], [0.984, 6.862, 9.781], [10.118, 10.433, 10.161], [8.837, 1.728, 7.17], [5.156, 6.067, 5.83], [8.263, 9.516, 8.726], [6.666, 4.734, 7.57], [5.213, 7.354, 9.028], [0.178, 5.233, 12.367], [4.788, 8.552, 5.283], [3.112, 5.32, 16.649], [4.708, 6.338, 10.174], [4.737, 2.256, 7.05], [7.268, 0.333, 10.743], [1.644, 3.34, 8.581], [6.424, 5.077, 5.976], [4.839, 2.155, 10.938], [6.554, 4.73, 12.222], [9.927, 0.571, 12.654], [0.959, 3.937, 12.972], [8.926, 6.031, 7.84], [8.643, 1.626, 8.778], [3.774, 10.405, 6.556], [3.327, 3.702, 16.507], [7.837, 4.402, 11.379], [4.245, 7.67, 7.787], [7.83, 5.786, 5.475], [5.436, 8.797, 9.866], [1.404, 4.589, 6.339], [2.988, 5.054, 11.77], [9.303, 9.075, 9.891], [8.938, 6.659, 6.33], [8.978, 0.225, 6.558], [8.24, 2.79, 11.158], [2.813, 1.052, 8.637], [0.389, 5.754, 10.846], [2.204, 2.211, 9.614], [1.208, 1.744, 10.8], [3.49, 6.491, 11.311], [9.105, 4.724, 12.385], [8.029, 9.513, 7.116], [4.432, 9.772, 20.229], [9.654, 1.627, 23.506], [4.406, 9.46, 22.405], [0.907, 8.021, 23.929], [6.154, 1.625, 23.506], [0.319, 2.262, 17.407], [9.654, 6.876, 23.505], [0.748, 1.809, 19.426], [2.656, 8.344, 22.112], [7.903, 9.463, 22.408], [2.655, 6.873, 23.502], [3.049, 10.058, 17.595], [0.901, 5.581, 23.872], [0.905, 4.21, 22.403], [9.679, 5.07, 19.836], [7.9, 5.583, 23.878], [2.697, 9.236, 19.361], [1.018, 4.36, 20.303], [7.906, 2.775, 23.932], [7.909, 9.425, 20.047], [6.155, 3.096, 22.117], [3.997, 5.013, 14.152], [7.906, 8.025, 23.933], [4.404, 8.022, 23.931], [7.903, 4.213, 22.406], [4.862, 3.268, 16.796], [7.641, 7.935, 18.687], [6.151, 0.571, 19.769], [4.751, 7.276, 15.97], [2.655, 3.093, 22.111], [4.402, 2.772, 23.931], [3.11, 3.518, 13.122], [7.9, 0.334, 23.881], [9.643, 0.374, 21.921], [1.615, 9.752, 11.77], [5.65, 7.945, 18.403], [0.907, 2.772, 23.93], [2.65, 0.369, 21.92], [6.347, 1.825, 16.179], [0.782, 0.877, 15.91], [9.183, 6.714, 18.976], [2.708, 0.696, 15.266], [3.009, 7.418, 18.726], [2.78, 2.945, 15.169], [3.005, 9.224, 14.719], [0.905, 9.46, 22.404], [9.653, 8.348, 22.117], [6.15, 0.373, 21.921], [0.901, 0.331, 23.873], [4.404, 4.211, 22.404], [2.651, 5.619, 21.919], [4.984, 2.221, 19.698], [6.191, 0.372, 17.726], [6.155, 6.874, 23.505], [6.149, 5.622, 21.919], [6.23, 3.798, 19.103], [0.82, 9.598, 20.152], [7.836, 4.338, 20.251], [4.405, 0.331, 23.876], [9.69, 8.595, 14.606], [6.156, 8.346, 22.117], [7.89, 1.507, 20.021], [9.642, 5.623, 21.92], [4.47, 6.314, 17.97], [9.666, 0.537, 19.834], [9.654, 3.098, 22.117], [2.655, 1.624, 23.504], [8.36, 4.411, 16.712], [4.404, 5.58, 23.875], [4.854, 2.706, 12.441], [7.304, 2.862, 17.675], [9.524, 0.743, 17.843], [3.115, 6.904, 14.749], [4.393, 4.75, 19.331], [2.305, 2.984, 17.621], [3.455, 9.701, 12.623], [9.782, 3.989, 18.151], [4.766, 0.716, 15.55], [0.146, 6.422, 13.527], [7.251, 3.577, 15.156], [2.766, 1.19, 13.383], [2.62, 3.035, 19.743], [8.076, 8.722, 17.036], [7.869, 0.785, 15.044], [9.351, 2.515, 13.772], [9.808, 3.173, 15.862], [4.903, 9.367, 16.78], [6.255, 5.59, 14.23], [9.297, 10.093, 16.078], [6.652, 5.428, 17.797], [7.902, 7.229, 13.549], [8.14, 9.337, 12.958]]}, "structure_after_r2SCAN": {"cell_angstrom": [10.5, 10.5, 29.0], "elements": "Si O O O O O O Si O Si O O Si O Si Si O O O O O O O Si O Si Si Si O Si O O Si O Si O O O Si Si O O O O O O Si Si O O O O O O Si Si O O O O O Si Si O O O O Si O Si O Si O Hf Hf O Hf Hf Hf O O Hf Hf O O Hf Hf O Hf O O O O O O O Hf O Hf Hf O O O Hf O O O O O O Hf O O Hf O O O Hf O O O Hf O O O Hf O Hf O O O O O O O Hf Hf O Hf Hf O O O O Lu O O Lu O O O O O Lu O O La O Lu La Lu O O Lu", "tags": "00010101010100010110011010101001110000010110100111100011001011001011111012222121222122121121212221111221221122111111122222211221112121211221211111111111111111111111", "positions_angstrom": [[4.192, 7.309, 6.189], [10.113, 2.678, 6.865], [5.676, 0.878, 5.067], [4.731, 0.533, 10.921], [7.445, 2.252, 6.573], [3.862, 7.492, 12.602], [2.158, 2.069, 6.344], [5.993, 9.922, 10.903], [2.629, 6.923, 5.962], [0.597, 0.334, 11.337], [1.363, 6.406, 8.29], [2.393, 7.392, 10.458], [7.486, 5.762, 8.524], [6.693, 7.176, 8.411], [5.198, 10.013, 5.886], [7.619, 1.83, 10.015], [8.448, 8.192, 6.323], [7.837, 5.162, 9.95], [8.596, 8.628, 11.205], [10.499, 6.681, 5.922], [5.989, 3.708, 5.2], [3.519, 2.845, 10.347], [10.373, 7.95, 9.462], [3.377, 1.341, 7.14], [9.279, 6.128, 15.505], [1.363, 6.176, 6.662], [9.558, 7.172, 14.282], [5.959, 2.256, 5.95], [6.062, 9.477, 12.45], [1.162, 3.162, 7.026], [6.44, 9.789, 6.908], [6.119, 2.452, 9.803], [1.018, 6.887, 9.766], [10.241, 10.412, 10.042], [8.837, 1.728, 7.17], [5.156, 6.067, 5.83], [8.263, 9.516, 8.726], [6.666, 4.734, 7.57], [5.213, 7.354, 9.028], [0.313, 5.273, 12.295], [4.788, 8.552, 5.283], [3.719, 5.474, 16.653], [4.727, 6.333, 10.158], [4.737, 2.256, 7.05], [7.31, 0.392, 10.711], [1.644, 3.34, 8.581], [6.424, 5.077, 5.976], [4.899, 2.189, 10.873], [6.667, 4.855, 12.25], [10.005, 0.538, 12.554], [1.095, 3.981, 12.91], [8.926, 6.031, 7.84], [8.643, 1.626, 8.778], [3.774, 10.405, 6.556], [3.855, 3.882, 16.278], [7.907, 4.463, 11.383], [4.245, 7.67, 7.787], [7.83, 5.786, 5.475], [5.455, 8.799, 9.879], [1.404, 4.589, 6.339], [3.046, 5.127, 11.747], [9.329, 9.095, 9.878], [8.938, 6.659, 6.33], [8.978, 0.225, 6.558], [8.245, 2.837, 11.154], [2.813, 1.052, 8.637], [0.49, 5.705, 10.756], [2.224, 2.225, 9.608], [1.221, 1.778, 10.792], [3.532, 6.562, 11.291], [9.23, 4.766, 12.321], [8.029, 9.513, 7.116], [5.162, 10.076, 20.025], [10.4, 2.127, 23.277], [5.152, 9.96, 22.176], [1.653, 8.521, 23.7], [6.901, 2.125, 23.278], [0.988, 2.51, 17.181], [10.4, 7.376, 23.276], [1.33, 2.19, 19.246], [3.402, 8.844, 21.884], [8.65, 9.963, 22.179], [3.401, 7.373, 23.273], [3.675, 10.276, 17.513], [1.648, 6.081, 23.643], [1.651, 4.71, 22.174], [10.468, 5.409, 19.582], [8.646, 6.083, 23.65], [3.377, 9.468, 19.275], [1.795, 4.736, 20.071], [8.652, 3.275, 23.703], [8.623, 9.89, 19.891], [6.901, 3.596, 21.888], [4.232, 5.113, 14.089], [8.652, 8.524, 23.704], [5.15, 8.522, 23.702], [8.65, 4.713, 22.177], [5.396, 3.424, 16.22], [8.397, 8.278, 18.646], [6.816, 0.831, 19.539], [5.323, 7.379, 15.85], [3.401, 3.593, 21.882], [5.149, 3.272, 23.702], [3.304, 3.625, 13.059], [8.646, 0.834, 23.652], [10.389, 0.874, 21.692], [1.73, 9.804, 11.722], [6.447, 8.031, 18.256], [1.653, 3.272, 23.701], [3.396, 0.869, 21.691], [6.853, 1.918, 15.995], [1.381, 0.925, 15.902], [9.964, 7.105, 18.849], [3.258, 0.773, 15.224], [3.794, 7.678, 18.593], [3.004, 3.11, 15.1], [3.377, 9.3, 14.713], [1.652, 9.96, 22.175], [10.4, 8.848, 21.888], [6.896, 0.873, 21.692], [1.648, 0.831, 23.645], [5.151, 4.711, 22.175], [3.398, 6.119, 21.69], [5.617, 2.416, 19.474], [6.799, 0.471, 17.543], [6.901, 7.373, 23.276], [6.895, 6.122, 21.69], [7.024, 3.929, 19.132], [1.529, 9.999, 19.963], [8.63, 4.76, 20.061], [5.151, 0.83, 23.647], [10.003, 8.717, 14.477], [6.902, 8.846, 21.888], [8.457, 2.014, 19.793], [10.389, 6.123, 21.691], [5.201, 6.414, 17.938], [10.264, 0.983, 19.619], [10.401, 3.597, 21.888], [3.401, 2.124, 23.275], [8.909, 4.446, 16.541], [5.151, 6.08, 23.646], [5.017, 2.801, 12.343], [7.786, 2.981, 17.498], [10.077, 1.1, 17.655], [3.548, 7.05, 14.783], [5.159, 4.939, 19.421], [3.025, 3.124, 17.514], [3.59, 9.742, 12.549], [10.431, 4.285, 17.907], [5.317, 0.729, 15.401], [0.292, 6.512, 13.366], [7.808, 3.596, 14.948], [3.085, 1.242, 13.351], [3.33, 3.222, 19.624], [8.862, 9.004, 17.012], [8.284, 0.819, 14.854], [9.618, 2.587, 13.565], [10.316, 3.215, 15.673], [5.481, 9.446, 16.714], [6.571, 5.575, 14.331], [9.919, 10.341, 15.879], [7.173, 5.425, 17.645], [8.075, 7.366, 13.628], [8.237, 9.484, 13.015]]}, "run_times": ["melt and quench of 2 cells with the learned potential PET-MAD, 64 runs (164 atoms): 2,063 to 4,478 s each on 4 vCPUs (AMD EPYC, Intel Xeon).", "r²SCAN relaxation, 128 runs (164 atoms): 134 to 1,118 s each on 16 vCPUs (AMD EPYC, Intel Xeon).", "HSE06 single point, 4 runs (164 atoms): 460 to 933 s each on 16 vCPUs (AMD EPYC, Intel Xeon)."]}